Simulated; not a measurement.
{"formula": "Na2Mg2(C2O4)3·2H2O", "space_group": "P2_1/c", "property": "effective masses", "method": {"name": "r²SCAN+rVV10 without spin–orbit coupling or phonons, as the bare bands' conductivity masses, averaged over each edge's carriers at 300 K", "program": "The DFT code and BoltzTraP2 26.3.1"}, "notes": ["A carrier's mass is the harmonic mean over directions.", "The distance to the next band is the least at one k-point, among the states within 0.1 eV of the edge.", "Values are capped at 50 mₑ. A heavier mass is only rough, and the interpolation's noise can make it far too light.", "Coordinates of k are in the reciprocal axes of the conventional cell.", "The remaining notes are on the crystal's structure and ground state.", "The gap in r²SCAN+rVV10 is typically 20 to 30% too narrow, by our tests."], "caution": "Some of these results are doubtful; see the notes after them.", "values": {"electron_mass_mₑ": 11, "electron_masses_by_direction_mₑ": {"at 13° from [10−1]": 6.2, "at 4° from [101]": 14, "along b": 30}, "electron_density_of_states_mass_mₑ": 12, "effective_density_of_conduction_states_at_300_K_per_cm3": 1e+21, "conduction_bottom_at": "near k = (0.08, 0, 0.19)", "distance_to_the_next_conduction_band_eV": 0.0, "hole_mass_mₑ": 7.1, "hole_masses_by_direction_mₑ": {"along b": 3.2, "at 15° from a": 10, "at 15° from the normal to the ab plane": "over 50"}, "hole_density_of_states_mass_mₑ": 9.9, "effective_density_of_valence_states_at_300_K_per_cm3": 7.9e+20, "valence_top_at": "Γ", "distance_to_the_next_valence_band_eV": 0.0}, "structure": {"cell": {"a": 5.84, "b": 15.516, "c": 6.809, "beta": 100.51}, "sites": [["Na", "4e", 0.0342, 0.1827, 0.1913], ["Mg", "4e", 0.2312, 0.1001, 0.79], ["H", "4e", 0.3356, 0.0271, 0.1472], ["H", "4e", 0.4615, 0.1189, 0.1577], ["C", "4e", 0.0039, 0.5371, 0.076], ["C", "4e", 0.297, 0.6486, 0.7111], ["C", "4e", 0.4434, 0.7327, 0.7375], ["O", "4e", 0.08, 0.6567, 0.6712], ["O", "4e", 0.1038, 0.1045, 0.4867], ["O", "4e", 0.1155, 0.5244, 0.2492], ["O", "4e", 0.3225, 0.0859, 0.093], ["O", "4e", 0.346, 0.2241, 0.7781], ["O", "4e", 0.346, 0.6992, 0.2734], ["O", "4e", 0.4123, 0.5797, 0.7312]], "relaxed_in": "r²SCAN+rVV10", "starting_structure": "a measured one from the Crystallography Open Database"}, "ground_state": {"method": "r²SCAN+rVV10", "program": "dft", "energy_above_hull_meV_per_atom": 72, "magnetic_order": "none"}, "notes_on_the_results": {"notes": ["The valence band comes within 0.02 eV of its top at a point near k = (0.08, 0, 0.19) too.", "Holes, whose edge lies at Γ: 3.22 mₑ along b, 10.5 at 15° from a and 55 at 15° from the normal to the ab plane, with a harmonic mean of 7.08. Their band comes within 0.02 eV of that edge at a point near k = (0.08, 0, 0.19), where the gap counts as direct. Their density-of-states mass, with all bands and valleys, is 9.94 mₑ. At the edge's own wavevector, the next band lies 0.09 eV lower. Among the states within 0.1 eV of the edge, that vertical distance falls to zero."], "on_the_method": {"known_error": "We have no test on bands as narrow as its electrons' and holes', whose masses depend strongly on the functional, and whose real carriers often hop as small polarons."}}, "run_times": {"this_property": ["r²SCAN+rVV10 single point with band energies, 7 runs (56 atoms, 16 k-points): from 10 s (bands at 2 k-points) to 1.8 min (bands at 320 k-points) on 16 vCPUs (AMD EPYC), summing to 5.8 min.", "BoltzTraP2, band interpolation and Boltzmann transport (56 atoms, 16 bands, 493 irreducible k-points): 12 s on 4 vCPUs (Intel Xeon).", "Together these used 94 vCPU-minutes."]}}